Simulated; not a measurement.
{"series": "Decomposition of Cu(hfac)(L) in the gas", "what_changes": "the ligand L", "about": "These values are gathered from the members' own records, and the series may have further members that aren't given here. A pair of members is compared in the methods that have both. The methods disagree on it if two put it in opposite orders, each by more than any stated margin, and it's otherwise too close to tell if one is within that margin. Signs are counted likewise. A percentage is null where the mean size is within the margin. Agreement between methods doesn't show that they're right.", "quantities": [{"quantity": "log10 of the forward rate per second of the first step of decomposition, or of a ceiling on it, at 300 °C", "methods_and_checks": ["Single points in Gaussian bases in the DFT code, on PBE0-D3(BJ) structures, for the single steps that a search with the learned potential OrbMol-v2 found likeliest. Saddles have transition-state theory's rates, and bonds that break without one a ceiling, from rejoining at every collision. The rates are for 10 Pa of the vapour in 100 Pa of N2, and are forward ones alone, so less is lost where the products rejoin. Surfaces, chains and routes of several steps aren't counted, and can be far faster. Against 5 measured rates of silanes' and aluminium alkyls' eliminations at high pressure, the rates were off by a mean factor of 18.1 in ωB97M-V, 19.8 in PBE0-D3(BJ) and 86.0 in r²SCAN-D4. As free-energy barriers, in ωB97M-V, 8 differences between them of over 0.2 eV (0.68 on average) were 29% off, and 100% had the right sign. So ωB97M-V missed our pass mark (tenfold, with differences under 50% off and 85% right in sign). No transition metal's rate was checked, nor the slowing at low pressure."], "members": [{"member": "Cu(hfac)(cod)", "note": "In ωB97M-V at 300 °C the fastest is Cu(hfac)(cod) → Cu(hfac) + cod, which has only a ceiling. It's for single molecules, with no oligomer counted. Its own record has doubts.", "ωB97M-V": 3.7, "PBE0-D3(BJ)": 2.9, "r²SCAN-D4": -0.3, "ωB97M(2)": 1.1}, {"member": "Cu(hfac)(vtms)", "note": "In ωB97M-V at 300 °C the fastest is Cu(hfac)(vtms) → Cu(hfac) + vtms, which has only a ceiling. It's for single molecules, with no oligomer counted.", "ωB97M-V": 4.4, "PBE0-D3(BJ)": 3.1, "r²SCAN-D4": 0.1, "ωB97M(2)": 1.8, "CCSD(T)": 2.4}], "agreement": {"margin": 0.5, "all methods": {"on_each_member's_sign": {"agree": 0, "disagree": 0, "too_close_to_tell": 2}, "on_each_pair's_order": {"agree": 0, "disagree": 0, "too_close_to_tell": 1}}, "PBE0-D3(BJ) against ωB97M-V": {"on_each_member's_sign": {"agree": 2, "disagree": 0}, "on_each_pair's_order": {"agree": 0, "disagree": 0, "too_close_to_tell": 1}, "mean_difference": -1.05, "mean_absolute_difference_as_percent_of_the_mean_size": 25.9, "mean_absolute_difference_in_changes_between_members_as_percent_of_their_mean_size": 71.4}, "r²SCAN-D4 against ωB97M-V": {"on_each_member's_sign": {"agree": 0, "disagree": 0, "too_close_to_tell": 2}, "on_each_pair's_order": {"agree": 0, "disagree": 0, "too_close_to_tell": 1}, "mean_difference": -4.15, "mean_absolute_difference_as_percent_of_the_mean_size": 102.5, "mean_absolute_difference_in_changes_between_members_as_percent_of_their_mean_size": 42.9}, "ωB97M(2) against ωB97M-V": {"on_each_member's_sign": {"agree": 2, "disagree": 0}, "on_each_pair's_order": {"agree": 1, "disagree": 0}, "mean_difference": -2.6, "mean_absolute_difference_as_percent_of_the_mean_size": 64.2, "mean_absolute_difference_in_changes_between_members_as_percent_of_their_mean_size": 0.0}}}]}